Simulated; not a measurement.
{"material": "amorphous Tm₀.₇Al₀.₃O₁.₂₉N₀.₁₄ on GaN", "family": "amorphous insulators on GaN and silicon carbide", "design": {"channel": "GaN", "host": "Tm", "guest": "Al", "share": 0.3, "nitrogen": 0.1}, "what": "one cell of amorphous Tm₀.₇Al₀.₃O₁.₂₉N₀.₁₄", "formula": "Al13Tm31N6O57", "method": "Quenched from the melt with the learned potential PET-MAD, which also gave the vibrations, and relaxed with its cell in r²SCAN (our DFT code). The gap with vibrations is from one snapshot, so its difference from the gap at rest is noisy. A gap is at Γ. It passes over one filled level for every 20 anions, and up to as many empty ones that are spread over fewer than ten atoms. The optical permittivity is from r²SCAN in VASP.", "check_against_measurements": {"summary": "Barriers for holes were compared with 18 photoemission values from three groups, mostly of simple oxides on GaN. A change of insulator within one group's values was 0.63 eV off, against 1.03 eV for predicting no change, but among the metal oxides alone it was hardly better than predicting no change. Barriers for electrons failed the same check (1.6 eV off, no better than no change), and oxynitrides, the interface's own dipole and the other properties are unchecked.", "properties": {"barrier for holes": {"bar": "missed, with an error in a change of 0.63 eV, where 0.5 was allowed and predicting no change gives 1.03", "least_change_taken_as_resolved": "0.65 eV"}}, "failed": {"barrier for electrons": "an error in a change of 1.63 eV, against a bar of 0.50 and 1.60 for predicting no change"}}, "known_limit": "Against 12 measured cases on GaN and SiC, ten of this method's conduction edges were within about 0.8 eV, as often high as low. MgO's was about 3 eV too low, and that of an oxide of Al and Ti 1.5 eV too high. So a change in the barrier for electrons between insulators was no better than predicting none. Where our DFT code holds a lanthanide's 4f shell in the core, it uses pslibrary's PAW files with an added f projector. That projector was set by agreement with VASP, so a repeat in VASP isn't wholly independent.", "caveats": ["The learned potential treated Tm as Lu. DFT has Tm with its 4f shell in the core, so the edges leave out any 4f levels.", "By our own rule, a cell is partly crystallised if its cations' strongest Bragg peak is over half a perfect crystal's. Glassy ones have 0.15 to 0.4 of it, and some lie between.", "The hybrid's gaps of these glasses can miss those of real films by about 2 eV either way. Silica's is 9.9 eV against a measured 8.9 (Afanas'ev and Stesmans, 2000), and MgO's barriers on GaN are 2.3 eV for holes and 0.1 for electrons, against a measured 1.2 and 2.8 (Supardan and colleagues, 2019)."], "quench_ps": 13.8, "partly_crystallised": false, "density_g_cm3": 7.377, "optical_permittivity_zz": 3.601, "gap_ev": {"r2scan": 3.219, "hse06": 4.064, "dielectric_dependent_pbe0": 5.014, "dielectric_dependent_pbe0_with_vibrations": 4.723}, "cations": {"Al": {"anions_around": 4.077, "median_bond_angstrom": 1.787}, "Tm": {"anions_around": 6.065, "median_bond_angstrom": 2.243}}, "largest_force_left_ev_angstrom": 0.024, "structure_from_learned_potential": {"lattice_angstrom": [[11.429, 0.0, 0.0], [0.0, 11.429, 0.0], [0.0, 0.0, 11.429]], "sites_fractional": [["O", 0.9888, 0.6337, 0.7261], ["Tm", 0.6048, 0.6148, 0.5737], ["Tm", 0.8319, 0.167, 0.3087], ["O", 0.3338, 0.1879, 0.8292], ["Al", 0.381, 0.1198, 0.6979], ["Al", 0.6601, 0.3809, 0.1309], ["Al", 0.593, 0.2396, 0.9371], ["Tm", 0.0455, 0.7741, 0.6051], ["Tm", 0.8272, 0.7336, 0.8108], ["Tm", 0.4869, 0.612, 0.2943], ["O", 0.9597, 0.2044, 0.4462], ["O", 0.2042, 0.2546, 0.5322], ["O", 0.5178, 0.9166, 0.0738], ["O", 0.2952, 0.3854, 0.0584], ["O", 0.8678, 0.7309, 0.5244], ["O", 0.7391, 0.5805, 0.7186], ["O", 0.5457, 0.3596, 0.8513], ["Tm", 0.0351, 0.7255, 0.1187], ["O", 0.9865, 0.8462, 0.7927], ["O", 0.9653, 0.596, 0.2436], ["O", 0.4459, 0.6788, 0.1096], ["O", 0.9847, 0.0969, 0.2163], ["O", 0.1779, 0.0078, 0.3902], ["Tm", 0.9105, 0.4427, 0.1542], ["O", 0.5001, 0.7168, 0.7068], ["O", 0.0891, 0.1855, 0.7549], ["O", 0.5706, 0.0936, 0.9033], ["O", 0.5705, 0.4479, 0.2378], ["O", 0.2597, 0.0529, 0.6215], ["N", 0.3389, 0.4531, 0.6289], ["O", 0.0451, 0.8921, 0.0129], ["O", 0.6676, 0.6052, 0.3917], ["Tm", 0.9957, 0.9837, 0.3633], ["Tm", 0.8326, 0.6699, 0.3512], ["Tm", 0.7239, 0.4294, 0.844], ["Tm", 0.9074, 0.5085, 0.6187], ["O", 0.3629, 0.8111, 0.9295], ["N", 0.0694, 0.4515, 0.5245], ["O", 0.8022, 0.9125, 0.9456], ["Tm", 0.7908, 0.9177, 0.5475], ["O", 0.6874, 0.2243, 0.4037], ["Tm", 0.1485, 0.5487, 0.3492], ["Tm", 0.1485, 0.2956, 0.1238], ["O", 0.3691, 0.5565, 0.9008], ["O", 0.4379, 0.2998, 0.4044], ["O", 0.5604, 0.2741, 0.0842], ["O", 0.9088, 0.0763, 0.8404], ["Tm", 0.1282, 0.0204, 0.1217], ["Al", 0.7634, 0.6307, 0.0442], ["O", 0.9019, 0.6501, 0.9751], ["Tm", 0.2245, 0.8242, 0.3372], ["Tm", 0.4876, 0.6865, 0.898], ["Al", 0.4439, 0.3651, 0.5479], ["O", 0.9843, 0.9519, 0.5549], ["O", 0.5889, 0.4283, 0.555], ["Tm", 0.6771, 0.4046, 0.3924], ["Tm", 0.2911, 0.5727, 0.0765], ["O", 0.5977, 0.8512, 0.5219], ["Tm", 0.3041, 0.1479, 0.4088], ["O", 0.7794, 0.326, 0.2169], ["O", 0.67, 0.7175, 0.9552], ["Tm", 0.4097, 0.3343, 0.2144], ["Tm", 0.9615, 0.2469, 0.8832], ["O", 0.2289, 0.9915, 0.8786], ["N", 0.4491, 0.969, 0.7214], ["O", 0.7071, 0.8623, 0.7287], ["Tm", 0.4147, 0.9904, 0.9217], ["Al", 0.1876, 0.1384, 0.8644], ["O", 0.7476, 0.2451, 0.8954], ["O", 0.4639, 0.0345, 0.4156], ["Al", 0.4746, 0.8823, 0.4298], ["O", 0.1635, 0.413, 0.7761], ["N", 0.1628, 0.6945, 0.4699], ["O", 0.3515, 0.8436, 0.5128], ["Tm", 0.0822, 0.1222, 0.587], ["Al", 0.5594, 0.8592, 0.6766], ["Tm", 0.1788, 0.8136, 0.8805], ["Al", 0.9907, 0.3564, 0.4238], ["Al", 0.1877, 0.3909, 0.616], ["Al", 0.9482, 0.9453, 0.9043], ["O", 0.3292, 0.4994, 0.2678], ["O", 0.7633, 0.722, 0.1731], ["O", 0.1925, 0.6732, 0.2095], ["Tm", 0.7288, 0.053, 0.8101], ["Al", 0.3141, 0.9111, 0.645], ["O", 0.4607, 0.2224, 0.6201], ["O", 0.4412, 0.8091, 0.2972], ["Tm", 0.3547, 0.394, 0.8222], ["O", 0.1441, 0.6495, 0.975], ["N", 0.1091, 0.1666, 0.9981], ["O", 0.0153, 0.3966, 0.0148], ["O", 0.2224, 0.7973, 0.6982], ["Al", 0.4097, 0.8301, 0.1411], ["Tm", 0.6903, 0.8642, 0.0766], ["O", 0.0458, 0.374, 0.2756], ["O", 0.2766, 0.9051, 0.152], ["O", 0.2727, 0.2021, 0.2326], ["Tm", 0.3131, 0.6515, 0.5868], ["O", 0.9041, 0.4055, 0.7799], ["O", 0.7175, 0.0723, 0.6261], ["Tm", 0.5859, 0.1333, 0.5132], ["Tm", 0.0465, 0.5219, 0.87], ["O", 0.0423, 0.8467, 0.261], ["O", 0.4497, 0.6268, 0.4718], ["O", 0.8547, 0.4487, 0.4334], ["O", 0.8029, 0.986, 0.373], ["N", 0.7406, 0.4771, 0.0352]]}, "structure_after_r2scan": {"lattice_angstrom": [[11.43, 0.112, -0.197], [0.112, 11.772, -0.107], [-0.197, -0.107, 11.019]], "sites_fractional": [["O", 0.9892, 0.6349, 0.7257], ["Tm", 0.6062, 0.6192, 0.576], ["Tm", 0.8273, 0.1672, 0.2961], ["O", 0.3333, 0.185, 0.8328], ["Al", 0.3821, 0.1183, 0.6978], ["Al", 0.6565, 0.3878, 0.1231], ["Al", 0.5965, 0.2407, 0.9291], ["Tm", 0.0443, 0.7766, 0.6114], ["Tm", 0.8287, 0.7362, 0.8133], ["Tm", 0.4872, 0.6126, 0.2969], ["O", 0.9539, 0.2108, 0.4397], ["O", 0.1988, 0.2511, 0.5264], ["O", 0.5254, 0.9164, 0.0865], ["O", 0.3024, 0.3891, 0.0374], ["O", 0.8624, 0.7363, 0.5314], ["O", 0.7403, 0.5854, 0.7227], ["O", 0.5447, 0.3558, 0.8413], ["Tm", 0.0325, 0.7218, 0.1218], ["O", 0.9863, 0.8457, 0.8031], ["O", 0.9786, 0.5856, 0.2434], ["O", 0.4492, 0.6753, 0.1075], ["O", 0.9652, 0.077, 0.2011], ["O", 0.1665, 0.0123, 0.36], ["Tm", 0.9082, 0.4413, 0.1517], ["O", 0.5013, 0.7248, 0.7094], ["O", 0.0853, 0.1816, 0.7515], ["O", 0.5751, 0.0965, 0.9088], ["O", 0.5682, 0.4485, 0.2365], ["O", 0.2591, 0.0524, 0.6151], ["N", 0.3369, 0.4484, 0.6249], ["O", 0.0516, 0.8957, 0.0306], ["O", 0.6677, 0.6047, 0.3939], ["Tm", 0.9809, 0.9689, 0.3516], ["Tm", 0.8429, 0.6568, 0.3561], ["Tm", 0.7188, 0.4287, 0.8299], ["Tm", 0.9097, 0.5106, 0.6149], ["O", 0.3715, 0.8185, 0.9467], ["N", 0.069, 0.4509, 0.5212], ["O", 0.8053, 0.9156, 0.9608], ["Tm", 0.7843, 0.9172, 0.5425], ["O", 0.6921, 0.229, 0.4048], ["Tm", 0.1526, 0.5473, 0.353], ["Tm", 0.1556, 0.3094, 0.1133], ["O", 0.3723, 0.5638, 0.8889], ["O", 0.4422, 0.2921, 0.4034], ["O", 0.5597, 0.28, 0.0785], ["O", 0.9106, 0.0729, 0.8514], ["Tm", 0.1418, 0.0371, 0.1354], ["Al", 0.762, 0.6329, 0.0441], ["O", 0.9019, 0.6448, 0.9789], ["Tm", 0.2224, 0.8177, 0.3409], ["Tm", 0.4927, 0.69, 0.9054], ["Al", 0.4482, 0.3619, 0.5526], ["O", 0.9806, 0.9528, 0.5501], ["O", 0.5904, 0.431, 0.5622], ["Tm", 0.6788, 0.4043, 0.3936], ["Tm", 0.2948, 0.5736, 0.0722], ["O", 0.5943, 0.8512, 0.5203], ["Tm", 0.3014, 0.1454, 0.4039], ["O", 0.7767, 0.327, 0.209], ["O", 0.6748, 0.729, 0.9591], ["Tm", 0.415, 0.3332, 0.2107], ["Tm", 0.9573, 0.246, 0.8779], ["O", 0.2327, 0.9978, 0.8944], ["N", 0.4484, 0.9694, 0.7259], ["O", 0.7081, 0.8665, 0.7318], ["Tm", 0.4215, 0.9968, 0.9314], ["Al", 0.188, 0.1389, 0.8666], ["O", 0.7493, 0.2475, 0.8897], ["O", 0.4596, 0.0331, 0.4096], ["Al", 0.4698, 0.8856, 0.4265], ["O", 0.163, 0.4099, 0.7764], ["N", 0.1655, 0.6886, 0.4807], ["O", 0.346, 0.8492, 0.5075], ["Tm", 0.0776, 0.1215, 0.5767], ["Al", 0.5587, 0.862, 0.6793], ["Tm", 0.1839, 0.8234, 0.8984], ["Al", 0.9932, 0.3549, 0.4173], ["Al", 0.1884, 0.3866, 0.6125], ["Al", 0.9495, 0.9459, 0.9193], ["O", 0.3303, 0.4939, 0.2602], ["O", 0.7729, 0.7176, 0.1814], ["O", 0.198, 0.6738, 0.2127], ["Tm", 0.7312, 0.0484, 0.8162], ["Al", 0.3118, 0.9128, 0.6465], ["O", 0.4604, 0.2173, 0.6204], ["O", 0.4425, 0.8032, 0.2954], ["Tm", 0.3536, 0.3928, 0.8325], ["O", 0.1457, 0.6523, 0.9721], ["N", 0.1078, 0.1737, 0.0008], ["O", 0.0122, 0.398, 0.008], ["O", 0.2239, 0.8067, 0.7072], ["Al", 0.4094, 0.8274, 0.1323], ["Tm", 0.7013, 0.8696, 0.1001], ["O", 0.0456, 0.3637, 0.2676], ["O", 0.2734, 0.898, 0.1534], ["O", 0.2759, 0.2, 0.2199], ["Tm", 0.3163, 0.6464, 0.6042], ["O", 0.9008, 0.4053, 0.7711], ["O", 0.7141, 0.0686, 0.6249], ["Tm", 0.5856, 0.1359, 0.5036], ["Tm", 0.0469, 0.5219, 0.8694], ["O", 0.0221, 0.813, 0.2899], ["O", 0.4438, 0.6255, 0.4778], ["O", 0.8572, 0.4565, 0.4185], ["O", 0.7865, 0.9876, 0.3595], ["N", 0.7308, 0.4847, 0.0283]]}, "run_times": ["r²SCAN and HSE06 on the channel's crystal in our DFT code (4 atoms): 11 s on 16 vCPUs (Intel Xeon).", "melt, quench and vibrations of the glass with PET-MAD, 6 runs (107 atoms): 1,697 to 2,006 s each on 4 vCPUs (AMD EPYC).", "r²SCAN relaxation of the glass in our DFT code, 6 runs (107 atoms): 151 to 962 s each on 16 vCPUs (AMD EPYC, Intel Xeon).", "levels of the glass in our DFT code, once with HSE06 and twice with dielectric-dependent PBE0, 6 runs (107 atoms): 214 to 385 s each on 16 vCPUs (AMD EPYC).", "melt and quench of the insulator on the channel with PET-MAD, 10 runs (288 atoms): 825 to 2,840 s each on 16 vCPUs (AMD EPYC, Intel Xeon).", "r²SCAN relaxation of the stack in our DFT code, 10 runs (378 atoms): 427 to 749 s each on 16 vCPUs (AMD EPYC, Intel Xeon)."]}